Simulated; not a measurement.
{"formula": "Sc4Ag", "space_group": "I4/mmm", "property": "magnetic ground state among collinear orders", "method": {"name": "r²SCAN", "program": "dft", "known_error": "On metals with no moment on V to Ni or in an f shell in our tests, it told rightly whether a magnet has a net moment or is an antiferromagnet in 4 of 7, gave moments to 7 of 18 that have no magnetic order, and made weak magnets' moments several times too large. Its competing phases and elements may have used any of our builds. Put on one zero, their energies agreed within 0.13 meV per atom in nine of ten, but about one magnetic run in fifty ended in another state."}, "notes": ["The moments are spins alone, and a site's is that within a sphere whose radius is about 0.4 of its atom's shortest bond.", "A label such as Sc1 counts that element's sites, in the structure's order.", "The polarisation is averaged over about 0.1 eV.", "r²SCAN can give a metal moments that are too large, or that the real one lacks, and can choose the wrong order."], "caution": "Some of these results are doubtful; see the notes after them.", "structure": {"cell": {"a": 3.353, "c": 20.688}, "sites": [["Sc", "4e", 0, 0, 0.1938], ["Sc", "4e", 0, 0, 0.415], ["Ag", "2a", 0, 0, 0]], "relaxed_in": "r²SCAN", "starting_structure": "a calculated one from the Alexandria database"}, "values": {"magnetic_order": "ferromagnetic", "kind_of_order_is_decided_in_this_method": true, "net_moment_μB_per_formula_unit": 3.35, "magnetisation_T": 0.34, "site_moments_μB": {"Sc1": 0.67, "Sc2": 0.37}, "spin_polarisation_at_fermi_level_percent": 9, "list_of_orders": [{"order": "parallel spins", "energy_meV_per_magnetic_atom": 0}, {"order": "spins opposed in none of the Sc1–Sc2 pairs at 3.27 Å, all of the Sc1–Sc1 pairs at 3.32 Å and none of the Sc2–Sc2 pairs at 3.52 Å (0.4 μB on Sc)", "energy_meV_per_magnetic_atom": 9.5}, {"order": "spins opposed in none of the Sc1–Sc2 pairs at 3.27 Å, none of the Sc1–Sc1 pairs at 3.32 Å and all of the Sc2–Sc2 pairs at 3.52 Å", "energy_meV_per_magnetic_atom": 15.2}]}, "ground_state": {"method": "r²SCAN", "program": "dft", "energy_above_hull_meV_per_atom": 50}, "notes_on_the_results": {"notes": ["By their coarse meshes of k-points, the list's energies can be several meV off.", "This is the lowest state found from 17 collinear starts. The list's distances and energies, per Sc, are from rougher runs with fewer k-points, on the structure relaxed from parallel spins. With the two compared states relaxed and with the full k-points, the best other state lies 7.0 meV per Sc higher. The list leaves out further states, from +18.6 up."]}}